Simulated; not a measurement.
{"formula": "RbBH4", "space_group": "F-43m", "property": "electric field gradients and quadrupole couplings", "method": {"name": "r²SCAN", "program": "dft", "known_error": "In our tests on 74 crystals, 83 quadrupole couplings of various elements lay typically 10% from the measured ones, and within 25% four times in five, though small ones can be far off."}, "notes": ["The gradients are for atoms at rest. Vzz is the tensor's principal value of largest size. A coupling is the size of eQVzz/h, for the isotope's tabulated quadrupole moment Q (Stone, IAEA, INDC(NDS)-0833, 2021).", "Our tests had no ²H.", "The remaining notes are on the crystal's structure and ground state.", "The gap in r²SCAN is typically 20 to 30% too narrow, by our tests."], "structure": {"cell": {"a": 6.932}, "sites": [["Rb", "4a", 0, 0, 0], ["B", "4b", 0.5, 0.5, 0.5], ["H", "16e", 0.398, 0.398, 0.398]], "relaxed_in": "r²SCAN", "starting_structure": "a calculated one from the Materials Project"}, "values": {"sites": {"Rb": {"Vzz_1e21_V_per_m2": 0.0}, "B": {"Vzz_1e21_V_per_m2": 0.0}, "H": {"Vzz_1e21_V_per_m2": 1.79, "asymmetry": 0.0, "Vzz_axis": "along ⟨111⟩ (towards a neighbouring B)", "isotope": "2H", "quadrupole_coupling_size_MHz": 0.123, "highest_NQR_line_MHz": 0.093}}}, "ground_state": {"method": "r²SCAN", "program": "dft", "energy_above_hull_meV_per_atom": 0, "magnetic_order": "none"}, "notes_on_the_results": {"notes": ["Among the atoms of H, Vzz lies along 4 different directions."]}, "run_times": {"this_property": ["r²SCAN single point with electric field gradients (6 atoms, 432 k-points): 4 s on 4 vCPUs (Intel Xeon)."]}}